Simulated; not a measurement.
{"formula": "PtSe1.257S0.743", "space_group": "P-3m1", "property": "random alloy", "of": {"alloy": "Pt(Se1-xSx)2", "x": 0.371}, "method": {"name": "r²SCAN+rVV10 on a special quasirandom cell of 105 atoms, at 0 K and without the entropy of mixing; the gap is HSE06's without spin–orbit coupling, self-consistent on one k-point, plus what a dense mesh adds in the end members, and with degenerate band edges averaged", "program": "The DFT code, and icet 4.0 for the arrangement", "known_error": "In our tests on nine compounds of Pd, Pt or Ir without moments, none an oxide, fluoride or chloride, HSE06 missed the measured gap by 0.3 eV on average, either way."}, "notes": ["A point with no name holds a band edge of an end member, and in the alloy may lie on a valley's slope.", "The distances are means over each shared site's 3 nearest atoms.", "The formation energy is relative to fcc Pt, trigonal Se and orthorhombic S₈.", "Coordinates of k are in the reciprocal axes of the conventional cell."], "structure": {"cell": {"a": 3.656, "c": 5.291}, "sites": [["Pt", "1a", 0, 0, 0], [{"Se": 0.629, "S": 0.371}, "2d", "1/3", "2/3", 0.2412]], "relaxed_in": "r²SCAN+rVV10", "starting_structure": "one between the relaxed PtSe2 and PtS2, both begun in the structure of PtSe2, which is a measured one from the Crystallography Open Database"}, "values": {"band_gap_eV": 0.52, "band_gap_with_spin_orbit_eV": null, "gap_type": "indirect", "valence_top_at": "Γ", "conduction_bottom_at": "near k = (0, 0.29, 0.3)", "least_direct_gap_at_the_points_calculated_eV": 1.2, "gaps_to_the_conduction_edge_at_other_points_eV": {"near k = (0.28, 0.33, 0.05)": 0.71, "near k = (0.11, 0.17, 0.45)": 0.79}, "bowing_at_this_x_eV": null, "end_members_gaps_in_this_structure_eV": {"PtS2": 1.22}, "mixing_energy_meV_per_atom": 7.0, "interaction_parameter_eV_per_shared_site": 0.045, "formation_energy_eV_per_atom": -0.436, "density_g_per_cm3": 8.62, "volume_Å3_per_atom": 20.42, "volume_above_vegards_law_percent": 1.0, "mean_nearest_neighbour_distances_Å": {"Pt–Se": 2.5, "Pt–S": 2.41}}, "ground_state": {"method": "r²SCAN+rVV10", "program": "dft", "energy_above_hull_meV_per_atom": 7}, "notes_on_the_results": {"notes": ["The gap with spin–orbit coupling has no value, since the coupling may have inverted r²SCAN+rVV10's bands, whose gap is 0.23 eV without it. Taken as it stands, the coupling's change of 0.03 eV would give 0.55 eV.", "The bowing has no value, since PtSe2 has no gap in this structure.", "The structure is the supercell's average, in PtSe2's symmetry, and the atoms lie up to 0.17 Å from its sites. A learned potential took the relaxation's first steps, and DFT finished it."]}, "run_times": {"this_property": ["r²SCAN+rVV10 single point, 4 runs (3 atoms): from 4 s (700 k-points, light settings) to 6 s (700 k-points, spin-polarised, light settings) on 4 vCPUs, summing to 21 s.", "r²SCAN+rVV10 relaxation, 3 runs (3 atoms): from 8 s (288 k-points, 8 steps) to 38 s (3,888 k-points, 6 steps) on 4 vCPUs (Intel Xeon), summing to 65 s.", "r²SCAN+rVV10 single point with band energies, 3 runs (3 atoms, 864 k-points): from 6 s (bands at 14 k-points) to 18 s (bands at 1,251 k-points) on 4 vCPUs, summing to 34 s.", "r²SCAN+rVV10 single point with density of states (3 atoms, 2,673 k-points): 13 s on 4 vCPUs (Intel Xeon 6975P-C).", "r²SCAN+rVV10+SOC single point with density of states (3 atoms, 2,673 k-points): 25 s on 4 vCPUs (Intel Xeon 6975P-C).", "r²SCAN+rVV10+SOC single point with band energies (3 atoms, 2,673 k-points, bands at 11 k-points): 55 s on 4 vCPUs (Intel Xeon Platinum 8259CL).", "The learned potential PET-MAD, first guess at the structure, which DFT may not use (3 atoms): 12 s on 4 vCPUs (AMD EPYC).", "r²SCAN+rVV10 single point, 6 runs (3 atoms): from 6 s (864 k-points) to 13 s (280 k-points) on 4 vCPUs (Intel Xeon), summing to 57 s.", "r²SCAN+rVV10 relaxation, 5 runs (3 atoms): from 8 s (240 k-points, 7 steps) to 16 s (384 k-points, 6 steps) on 4 vCPUs (Intel Xeon), summing to 57 s.", "r²SCAN+rVV10 relaxation (105 atoms, 2×2×2 k-mesh, 5 steps): 3.0 min on 16 vCPUs (Intel Xeon).", "r²SCAN+rVV10 single point with band energies, 4 runs (3 atoms): from 5 s (450 k-points, bands at 31 k-points) to 8 s (450 k-points, bands at 232 k-points) on 4 vCPUs (Intel Xeon), summing to 26 s.", "r²SCAN+rVV10 single point with band energies (105 atoms, 1 k-point, bands at 19 k-points): 6.0 min on 16 vCPUs (Intel Xeon).", "The learned potential PET-MAD, relaxations of the shaken end members, with the choice of their supercell (105 atoms): 74 s on 4 vCPUs (AMD EPYC).", "HSE06 single point with band energies, 3 runs (3 atoms, bands at 5 k-points): from 8 s (288 k-points) to 26 s (245 k-points) on 16 vCPUs, summing to 48 s.", "icet and the learned potential PET-MAD, search for a special quasirandom structure, and its relaxation to start DFT from (105 atoms): 51 s on 4 vCPUs (AMD EPYC).", "r²SCAN+rVV10+SOC single point with band energies (3 atoms, 35 k-points, bands at 5 k-points): 11 s on 4 vCPUs (Intel Xeon).", "r²SCAN+rVV10+SOC single point with band energies (105 atoms, 1 k-point, bands at 2 k-points): 3.5 min on 16 vCPUs (Intel Xeon).", "HSE06 single point with unfolded bands (105 atoms, 1 k-point, bands at 5 k-points): 77 min on 32 vCPUs (Intel Xeon).", "Together these used 45 vCPU-hours.", "Of these, the runs added for a random alloy's supercell (methods run: r²SCAN+rVV10, a learned potential, HSE06, r²SCAN+rVV10+SOC) used 45 vCPU-hours.", "A calculation may also rest on runs that weren't added for it.", "Its runs, timed or not, include those on its pure end members."]}}